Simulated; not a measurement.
{"formula": "MnPtSe4", "space_group": "P2/m", "property": "relaxed structure and formation energy", "method": {"name": "r²SCAN+rVV10", "program": "dft", "known_error": "On layered crystals in our tests, it missed measured formation enthalpies by 0.08 eV per atom and volumes by 1.9% on average. Its competing phases and elements may have used any of our builds. Put on one zero, their energies agreed within 0.13 meV per atom in nine of ten, but about one magnetic run in fifty ended in another state."}, "notes": ["A learned potential took the relaxation's first steps, and DFT finished it. No distortion of lower symmetry was looked for, except any that an order of spins or orbitals brings, so the crystal may be unstable against one.", "The values with spin–orbit coupling rest on a further run, with no atom moved and the spins started along c. All the others leave it out.", "The hull is built from a list of measured and predicted phases of these elements, in the same method. Most of those were relaxed by a learned potential and then loosely by DFT, which in a few left the potential's cell as it was.", "In our tests the cohesive energies of 22 transition metals missed by 0.4 eV per atom on average, and a compound carries its elements' errors in proportion.", "A label such as Se1 counts that element's sites, in the structure's order.", "The formation energy is relative to antiferromagnetic δ-Mn (lower in r²SCAN+rVV10 than its usual form), fcc Pt and trigonal Se.", "Our list of phases has no other structure of this formula, so none was compared.", "r²SCAN+rVV10 can give a metal moments that are too large, or that the real one lacks, and can choose the wrong order."], "caution": "Some of these results are doubtful; see the notes after them.", "structure": {"cell": {"a": 5.647, "b": 3.643, "c": 6.276, "beta": 90.01}, "sites": [["Mn", "1a", 0, 0, 0], ["Pt", "1f", 0, 0.5, 0.5], ["Se", "2m", 0.2408, 0, 0.6683], ["Se", "2n", 0.2417, 0.5, 0.1632]], "relaxed_in": "r²SCAN+rVV10", "before_relaxation": {"source": "a calculated one from the Alexandria database", "space_group": "P2/m", "cell": {"a": 6.186, "b": 3.668, "c": 6.324, "beta": 90.5}, "sites": [["Mn", "1a", 0, 0, 0], ["Pt", "1f", 0, 0.5, 0.5], ["Se", "2m", 0.2205, 0, 0.6723], ["Se", "2n", 0.2212, 0.5, 0.1637]]}}, "values": {"formation_energy_eV_per_atom": -0.537, "energy_above_hull_meV_per_atom": 27, "cohesive_energy_eV_per_atom": 3.94, "band_gap_eV": 0.0, "states_at_fermi_level_per_eV_per_atom": 0.13, "unenhanced_sommerfeld_coefficient_mJ_per_K2_per_mol_of_atoms": 0.31, "density_g_per_cm3": 7.28, "volume_Å3_per_atom": 21.51, "magnetic_order": "antiferromagnetic", "kind_of_order_is_decided_in_this_method": true, "net_moment_μB_per_formula_unit": 0.0, "formation_energy_with_spin_orbit_eV_per_atom": -0.532, "band_gap_with_spin_orbit_eV": 0.0, "states_at_fermi_level_with_spin_orbit_per_eV_per_atom": 0.16, "dimensions_of_bonding": 2, "is_polar": false, "nearest_neighbours_Å": {"Mn–Se": 2.49, "Pt–Se": 2.51}, "neighbours": {"Mn": "6 Se (2 at 2.49 and 4 at 2.50 Å) [MnSe₆ octahedron, angles 86 to 94°]", "Pt": "6 Se (4 at 2.51 and 2 at 2.52 Å) [PtSe₆ octahedron, angles 87 to 93°]", "Se1": "1 Mn at 2.49 Å and 2 Pt at 2.51 Å", "Se2": "2 Mn at 2.50 Å and 1 Pt at 2.52 Å"}, "shortest_distances_of_other_pairs_Å": {"Mn–Pt": 3.63, "Mn–Mn": 3.64, "Pt–Pt": 3.64}, "lowest_mixture_of_other_formulas": [{"formula": "MnSe2", "space_group": "P-3m1", "share_of_atoms": 0.5, "formation_energy_eV_per_atom": -0.685, "structure_is_by_analogy": true}, {"formula": "PtSe2", "space_group": "P-3m1", "share_of_atoms": 0.5, "formation_energy_eV_per_atom": -0.443, "structure_is_from": "the Materials Project"}], "energy_above_that_mixture_meV_per_atom": 27}, "notes_on_the_results": {"notes": ["The states at the Fermi level are averaged over about 0.1 eV. Its bands overlap so little that this average may be what gives it most of them, so they and the Sommerfeld coefficient are only rough.", "Through its 6 Se, Mn shares edges with 2 Mn and 4 Pt. Through its 6 Se, Pt shares edges with 4 Mn and 2 Pt.", "The strongest bonds, judged by their lengths, form layers, and the shortest contact between those is Se–Se at 3.56 Å.", "The MnSe₂ in the mixture lies 50 meV per atom below a measured form, which is in space group Pa-3 (COD 1010097).", "It has no gap, as the valence and conduction bands overlap, by at least 0.14 eV.", "With spin–orbit coupling it has no gap, as the valence and conduction bands overlap by at least 0.18 eV. Without it there is none, as they overlap by at least 0.14 eV. The two overlaps come from different k-points, so a change in them needn't all be the coupling's.", "Its bands, in r²SCAN+rVV10, touch or overlap only slightly, and that functional can close a real gap."]}, "run_times": {"relaxation_and_ground_state": ["The learned potential PET-OMat, first guess at the structure, which DFT may not use (6 atoms): 7 s on 4 vCPUs (Intel Xeon).", "r²SCAN+rVV10 single point, 4 runs (6 atoms, spin-polarised): from 13 s (72 k-points) to 20 s (240 k-points, light settings) on 4 vCPUs (AMD EPYC), summing to 62 s.", "r²SCAN+rVV10 single point, 18 runs (spin-polarised, light settings): from 7 s (6 atoms, 280 k-points) to 31 s (24 atoms, 75 k-points) on 16 vCPUs, summing to 3.7 min.", "r²SCAN+rVV10 relaxation, 8 runs (spin-polarised): from 15 s (6 atoms, 294 k-points, 6 steps) to 49 s (12 atoms, 150 k-points, 8 steps) on 16 vCPUs (AMD EPYC), summing to 3.9 min.", "r²SCAN+rVV10 single point with band energies, 2 runs (12 atoms, 336 k-points, spin-polarised): 27 s (bands at 14 k-points) and 45 s (bands at 255 k-points) on 16 vCPUs (AMD EPYC).", "r²SCAN+rVV10 single point with density of states (12 atoms, 80 k-points, 640-point k-mesh for the density of states, spin-polarised): 27 s on 16 vCPUs (AMD EPYC).", "r²SCAN+rVV10+SOC single point with density of states (12 atoms, 80 k-points, 640-point k-mesh for the density of states): 1.8 min on 16 vCPUs (AMD EPYC).", "r²SCAN+rVV10+SOC single point with band energies (12 atoms, 80 k-points, bands at 14 k-points): 42 s on 16 vCPUs (AMD EPYC).", "Together these used 3.2 vCPU-hours."]}}